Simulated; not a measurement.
{"formula": "Rb2YCl5", "space_group": "Pnma", "property": "relaxed structure and formation energy", "method": {"name": "r²SCAN+rVV10", "program": "dft"}, "notes": ["A learned potential took the relaxation's first steps, and DFT finished it. No distortion of lower symmetry was looked for, except any that an order of spins or orbitals brings, so the crystal may be unstable against one.", "The hull is built from a list of measured and predicted phases of these elements, in the same method. Most of those were relaxed by a learned potential and then loosely by DFT, which in a few left the potential's cell as it was.", "In our tests the cohesive energies of 22 transition metals missed by 0.4 eV per atom on average, and a compound carries its elements' errors in proportion.", "A label such as Cl1 counts that element's sites, in the structure's order.", "The formation energy is relative to bcc Rb, hcp Y (ferromagnetic in r²SCAN+rVV10, unlike the real metal; the moments lower that metal by about 40 meV per Y atom) and Cl₂ molecules.", "The gap of a halide in r²SCAN+rVV10 is typically 25 to 35% too narrow, by our tests."], "structure": {"cell": {"a": 12.827, "b": 8.717, "c": 8.069}, "sites": [["Rb", "8d", 0.1696, 0.0097, 0.0707], ["Y", "4c", 0.0052, 0.25, 0.5713], ["Cl", "4c", 0.0116, 0.25, 0.9054], ["Cl", "4c", 0.1806, 0.25, 0.3976], ["Cl", "4c", 0.3034, 0.25, 0.8545], ["Cl", "8d", 0.065, 0.5453, 0.667]], "relaxed_in": "r²SCAN+rVV10", "before_relaxation": {"source": "a calculated one from the Alexandria database", "space_group": "Pnma", "cell": {"a": 13.358, "b": 8.809, "c": 8.346}, "sites": [["Rb", "8d", 0.1701, 0.0064, 0.0653], ["Y", "4c", 0.0043, 0.25, 0.5684], ["Cl", "4c", 0.0148, 0.25, 0.8938], ["Cl", "4c", 0.1748, 0.25, 0.3998], ["Cl", "4c", 0.3092, 0.25, 0.8567], ["Cl", "8d", 0.064, 0.5442, 0.6607]]}}, "values": {"formation_energy_eV_per_atom": -2.576, "energy_above_hull_meV_per_atom": 0, "cohesive_energy_eV_per_atom": 4.15, "band_gap_eV": 5.34, "gap_is_direct": true, "least_direct_gap_eV": 5.34, "density_g_per_cm3": 3.22, "volume_Å3_per_atom": 28.19, "magnetic_order": "none", "dimensions_of_bonding": 3, "is_polar": false, "nearest_neighbours_Å": {"Y–Cl": 2.65, "Rb–Cl": 3.21}, "neighbours": {"Rb": "9 Cl at 3.21 to 3.69 Å", "Y": "7 Cl at 2.65 to 2.79 Å", "Cl1": "1 Y at 2.70 Å and 4 Rb (2 at 3.21 and 2 at 3.25 Å)", "Cl2": "1 Y at 2.65 Å and 4 Rb (2 at 3.28 and 2 at 3.37 Å)", "Cl3": "1 Y at 2.66 Å and 4 Rb (2 at 3.22 and 2 at 3.24 Å)", "Cl4": "2 Y at 2.77 and 2.79 Å (108° apart) and 3 Rb (1 at 3.51, 1 at 3.55 and 1 at 3.69 Å)"}, "lowest_mixture_of_other_formulas": [{"formula": "Rb3YCl6", "space_group": "C2/c", "share_of_atoms": 0.75, "formation_energy_eV_per_atom": -2.525, "structure_is_from": "the Materials Project"}, {"formula": "RbY2Cl7", "space_group": "Pnma", "share_of_atoms": 0.25, "formation_energy_eV_per_atom": -2.672, "structure_is_from": "the Materials Project"}], "energy_above_that_mixture_meV_per_atom": -15}, "notes_on_the_results": {"notes": ["Through its 7 Cl, Y shares edges with 2 Y. That count leaves out Rb.", "An estimate puts this formula's other structure higher. It rests on a stored DFT result in the DFT code's r²SCAN, shifted by a fit to the scale of the DFT code's r²SCAN+rVV10. Only the shift depends on a structure that a learned potential relaxed.", "The relaxed crystal is itself among the listed phases, one from Alexandria.", "No moments survive from a start with parallel spins.", "The band gap is direct, at Γ. The valence bands are as high at the zone-boundary point k = (0, 0.5, 0.5), to within 0.01 eV. Here k is in the reciprocal axes of the conventional cell."], "on_the_method": {"known_error": "On compounds with a large volume per atom in our tests, it missed measured formation enthalpies by 0.06 eV per atom and volumes by 1.7% on average. Its competing phases and elements may have used any of our builds. Put on one zero, their energies agreed within 0.13 meV per atom in nine of ten, but about one magnetic run in fifty ended in another state."}}, "run_times": {"relaxation_and_ground_state": ["The learned potential PET-MAD, first guess at the structure, which DFT may not use (32 atoms): 13 s on 4 vCPUs (AMD EPYC).", "r²SCAN+rVV10 single point, 2 runs (32 atoms): 21 s (48 k-points) and 54 s (18 k-points, spin-polarised) on 16 vCPUs (Intel Xeon).", "r²SCAN+rVV10 relaxation (32 atoms, 18 k-points, 5 steps): 34 s on 16 vCPUs (Intel Xeon).", "r²SCAN+rVV10 single point with band energies, 2 runs (32 atoms, 18 k-points): 17 s (bands at 18 k-points) and 30 s (bands at 47 k-points) on 16 vCPUs (Intel Xeon).", "Together these used 42 vCPU-minutes."]}}